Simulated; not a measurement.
{"formula": "Cr4Ir5Zn", "space_group": "P4/mmm", "property": "plasma frequency and Fermi velocity", "method": {"name": "r²SCAN", "program": "The DFT code and BoltzTraP2 26.3.1", "known_error": "In our tests on 28 metals, its plasma frequencies missed the measured ones by 13% in the median and were mostly too high, most of all in the magnets Fe and FeSn, at 1.7 and 2.6 times the measured."}, "notes": ["BoltzTraP2 interpolated the bands from 3582 irreducible k-points. The sums over the Fermi surface are at 300 K, without spin–orbit coupling. The plasma frequency is Drude's, unscreened. All electrons are taken to have one mean free path λ, which isn't calculated. Correlations that make electrons heavier are left out.", "These are the figures of the magnetic order that is given, and can change much with that order.", "The remaining notes are on the crystal's structure and ground state.", "r²SCAN puts the magnetic metals Cr, Fe and Co too low in energy beside many of their compounds, so one that has been made can seem unstable, most of all where that element is among its competing phases.", "r²SCAN can give a metal moments that are too large, or that the real one lacks, and can choose the wrong order.", "r²SCAN's large moments on Cr made several metals' volumes over 5% too large in our tests."], "values": {"plasma_frequency_eV": 3.94, "rms_fermi_velocity_1e5_m_per_s": 2.89, "resistivity_times_mean_free_path_1e-16_ohm_m2": 10.6, "lowest_plasma_frequency_eV": 2.52, "highest_plasma_frequency_eV": 4.49, "resistivity_times_mean_free_path_along_best_axis_1e-16_ohm_m2": 8.33, "resistivity_times_mean_free_path_along_worst_axis_1e-16_ohm_m2": 23.4}, "structure": {"cell": {"a": 2.736, "c": 18.165}, "sites": [["Cr", "2g", 0, 0, 0.1006], ["Cr", "2g", 0, 0, 0.3029], ["Ir", "1c", 0.5, 0.5, 0], ["Ir", "2h", 0.5, 0.5, 0.2013], ["Ir", "2h", 0.5, 0.5, 0.3987], ["Zn", "1b", 0, 0, 0.5]], "relaxed_in": "r²SCAN", "starting_structure": "a calculated one from the Alexandria database"}, "ground_state": {"method": "r²SCAN", "program": "dft", "energy_above_hull_meV_per_atom": 17, "magnetic_order": "antiferromagnetic"}, "notes_on_the_results": {"notes": ["The plasma frequency is 4.49 eV in the ab plane and 2.52 along c, with a root mean square of 3.94. On their own k-mesh, these sums have 0.97 states per eV and atom at the Fermi level.", "The resistivity times λ is 8.33 × 10⁻¹⁶ Ω m² in the ab plane and 23.4 along c, with a harmonic mean of 10.6."]}, "run_times": {"this_property": ["r²SCAN single point with band energies, 33 runs (20 atoms, 324 k-points, spin-polarised): from 31 s (bands at 40 k-points) to 93 s (bands at 275 k-points) on 16 vCPUs, summing to 37 min.", "BoltzTraP2, band interpolation and Boltzmann transport, 5 runs (20 atoms, 46 bands): from 7 s (40 irreducible k-points) to 21 s (1,300 irreducible k-points) on 4 vCPUs (Intel Xeon), summing to 55 s.", "BoltzTraP2, band interpolation and Boltzmann transport (20 atoms, 46 bands, 3,582 irreducible k-points): 91 s on 32 vCPUs (Intel Xeon).", "Together these used 11 vCPU-hours."]}}